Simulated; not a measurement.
{"material": "amorphous SiO₂/largely crystalline HfO₂ with an oxide layer of 75% Ti and 25% Ho", "family": "dipole layers between amorphous silica and largely crystalline hafnia", "design": {"dopant": "Ho", "codopant": "Ti", "share": 75}, "added_cations_1e14_per_cm2": {"Ho": 1.81, "Ti": 5.44}, "method": "Learned potentials made this structure. NEP89 quenched the two films, and PET-MAD relaxed them, and then, with every mass set to 25 u, melted the middle of the stack at 5000 K, held it at 3200 K for 4.5 ps, cooled it to 1400 K in 9 ps and then to 100 K, and relaxed it. r²SCAN in our DFT code at 500 eV (PAW, Γ point, dipole correction) then relaxed it for up to 12 steps, towards 0.12 eV/Å. Atoms tagged 0 stayed where the potentials put them, and those tagged 2 moved as one body. The undoped stacks' and crystalline oxides' values were calculated beforehand in our DFT code, with the same PAW files. A threshold shift is the vacuum step of a blank, which is the same stack with a layer of HfO₂, less this stack's. The learned potential is poor for open 4f shells, so it melted Y in place of Ho, and only the DFT relaxation tells the two apart. There Ho is trivalent, with its 4f electrons held in the core, so their levels are left out of the gap.", "check_against_measurements": "This method missed its check: for six elements, differences between mean shifts were 0.32 V off, where 0.25 was allowed and predicting no change gives 0.44. That supports a large change's direction, and not its size. The other quantities are unchecked. No measured shift was compared for Ho. Measured with Ti alone, in other stacks: about +0.25 V for 1 nm of its oxide (Maeng et al., Applied Physics Letters 96, 082905, 2010).", "limits": "There is no silicon channel, gate metal or fixed charge, and the layer was put at the interface by hand. The potentials have no explicit long-range electrostatics. PET-MAD's energies favour large dipoles more than r²SCAN's do, so it probably exaggerates differences between layers. The slab's free faces can set its gap. The melt's height is fixed by an assumed volume for each oxide, which the added thickness mostly repeats.", "note": "This is one small glass. Its step scatters from glass to glass by 0.6 to 1.2 V, depending on the layer, so only the mean of many is a prediction. A state's shares are as our DFT code divides it among the atoms, and another division would give other shares.", "caution": "Some of these results are doubtful; see the notes after them.", "zero_of_the_shifts": "The blank only adds HfO₂ to HfO₂, which should shift nothing, yet its vacuum step lies 0.26 ± 0.05 V from that of the stack with no layer, for an unknown cause. So the zero of these shifts is unsure by about that much, and those from the blank were mostly more negative than the measured ones. This layer's mean shift is negative from the blank and positive from the stack with no layer, so the calculation doesn't show which way it moves a threshold.", "threshold_shift_of_all_cells_V": {"mean": -0.212, "standard_error": 0.063, "cells": 127, "mean_from_the_stack_with_no_layer": 0.057}, "r2SCAN": {"vacuum_step_hafnia_less_silica_eV": -1.508, "slab_gap_eV": 3.313, "highest_filled_state_shares": {"Si": 0.0, "O": 0.95, "Hf": 0.05, "Ti": 0.0, "Ho": 0.0}, "lowest_empty_state_shares": {"Si": 0.01, "O": 0.18, "Hf": 0.01, "Ti": 0.8, "Ho": 0.0}, "threshold_shift_V": -0.333, "largest_force_left_eV_per_angstrom": 0.742, "dopants": {"Ho": {"effective_coordination_number": 5.55, "oxygen_bond_angstrom": 2.267, "share_of_its_oxygens_on_Si": 0.5, "share_of_its_oxygens_on_Hf": 0.42}, "Ti": {"effective_coordination_number": 3.89, "oxygen_bond_angstrom": 1.845, "share_of_its_oxygens_on_Si": 0.5, "share_of_its_oxygens_on_Hf": 0.32}}, "Si_O_Si_bridges": 41, "oxygens_on_one_Si": 14, "O_O_bonds": 0}, "structure_from_the_learned_potentials": {"cell_angstrom": [10.5, 10.5, 29.0], "elements": "Si O O O O Si Si O O O Si O Si O O Si Si O Si Si O O O O O O O Si O O Si O O O O O O O Si O Si Si O O Si O Si O O O O Si O O O O Si O O O Si O O Si O O Si O O Si Si Si O O O O Hf O O Hf Hf O O O O O Hf O O O O O Hf O O O Hf O O O O O O Hf O O Hf Hf Hf O O O O O Hf O O Hf Hf Hf O O Hf O O Hf O O O O Hf Hf O O Hf O Hf O Hf Hf O Hf Hf O O O Ti O O Ti O Ho Ti O Ho O O Ti Ti O O O O O O Ti O", "tags": "11111010010010001101010101001101001111001001101010010010000111100101101111211121121112111212112221221111212212122111111222222121212211222212222211111111111111111111111", "positions_angstrom": [[9.724, 1.621, 11.687], [6.982, 8.982, 12.541], [9.152, 6.423, 14.603], [0.942, 8.181, 11.429], [8.847, 4.765, 18.629], [1.683, 9.349, 5.899], [9.171, 6.821, 9.597], [3.358, 4.165, 8.495], [4.925, 0.256, 5.656], [8.258, 7.843, 10.46], [9.61, 0.079, 6.083], [5.833, 0.377, 8.123], [4.652, 2.211, 10.988], [0.012, 7.313, 8.775], [5.95, 8.423, 5.327], [5.747, 9.278, 8.393], [7.552, 2.464, 9.886], [4.487, 3.443, 12.023], [7.364, 8.308, 6.171], [7.267, 9.257, 14.14], [2.105, 6.207, 7.742], [8.745, 4.377, 12.726], [8.967, 1.576, 5.905], [10.174, 0.112, 11.29], [4.511, 8.769, 7.448], [6.028, 9.112, 9.972], [7.072, 8.589, 7.754], [4.584, 9.181, 5.854], [7.898, 4.02, 10.237], [2.17, 10.498, 12.036], [1.116, 0.447, 8.204], [4.688, 0.757, 11.763], [8.209, 4.13, 6.595], [3.106, 8.949, 5.176], [8.917, 9.397, 14.19], [3.198, 6.448, 12.195], [10.224, 3.046, 10.945], [3.977, 9.398, 13.552], [8.014, 2.541, 6.827], [8.266, 6.064, 8.496], [10.043, 9.887, 15.214], [0.682, 6.831, 7.371], [0.907, 7.991, 6.292], [8.18, 1.569, 11.104], [6.818, 8.243, 11.113], [1.533, 2.036, 8.189], [9.138, 2.346, 16.296], [8.243, 2.182, 8.399], [1.653, 5.311, 10.281], [2.145, 10.183, 7.211], [6.48, 2.259, 6.42], [1.035, 9.787, 11.09], [10.131, 0.107, 7.641], [10.202, 5.732, 6.715], [10.231, 1.843, 13.182], [7.892, 6.78, 6.002], [8.597, 5.654, 6.946], [3.987, 2.076, 7.229], [8.492, 9.428, 5.764], [9.738, 5.782, 10.749], [4.192, 7.144, 11.084], [3.862, 6.478, 9.646], [5.958, 2.347, 10.011], [5.31, 1.259, 6.86], [0.48, 10.253, 5.205], [3.438, 2.031, 9.909], [3.064, 2.584, 8.427], [1.409, 10.141, 9.564], [5.784, 6.995, 11.393], [2.675, 5.5, 9.062], [3.731, 9.998, 12.066], [9.185, 4.294, 11.157], [3.321, 1.034, 15.32], [10.341, 5.834, 16.979], [1.94, 9.246, 22.01], [3.71, 8.96, 16.342], [7.15, 9.25, 18.634], [3.724, 0.118, 20.048], [8.939, 9.246, 22.009], [3.622, 9.279, 18.358], [1.919, 6.779, 19.696], [3.691, 8.92, 23.823], [9.726, 2.432, 17.806], [1.908, 8.113, 18.175], [3.724, 2.634, 19.997], [1.936, 1.273, 21.809], [0.332, 4.164, 18.467], [0.035, 7.852, 19.812], [3.747, 5.356, 20.18], [5.439, 3.994, 22.009], [7.287, 2.566, 19.435], [8.94, 3.998, 22.012], [5.43, 6.693, 19.682], [5.52, 0.076, 18.086], [3.689, 1.227, 23.763], [0.188, 6.479, 23.774], [3.691, 10.359, 22.292], [0.23, 2.684, 19.985], [7.19, 6.478, 23.768], [1.941, 3.998, 22.007], [10.023, 3.436, 15.414], [7.117, 0.132, 20.182], [5.254, 5.355, 18.029], [5.458, 1.469, 19.632], [0.192, 3.668, 23.822], [7.127, 7.89, 20.095], [5.439, 7.773, 23.399], [0.189, 10.361, 22.293], [6.993, 4.142, 18.05], [7.188, 3.668, 23.824], [0.222, 0.118, 20.115], [0.189, 8.921, 23.822], [8.937, 1.274, 21.812], [5.226, 2.798, 17.916], [3.647, 4.053, 18.578], [5.303, 3.168, 14.673], [10.137, 8.772, 16.406], [9.034, 1.477, 19.654], [8.846, 6.531, 19.723], [8.939, 7.774, 23.4], [8.941, 6.525, 21.815], [3.691, 6.478, 23.771], [5.439, 2.522, 23.398], [5.437, 1.273, 21.812], [0.189, 1.228, 23.765], [1.945, 1.49, 19.66], [7.188, 8.919, 23.823], [2.643, 3.68, 14.254], [5.437, 6.521, 21.815], [6.608, 0.068, 14.764], [8.94, 2.522, 23.398], [1.939, 7.775, 23.403], [2.012, 2.872, 18.076], [6.996, 5.333, 20.067], [0.19, 5.113, 22.3], [5.44, 9.244, 22.007], [3.69, 5.111, 22.298], [7.19, 1.226, 23.77], [0.227, 9.297, 18.429], [7.19, 5.11, 22.297], [1.938, 6.525, 21.818], [1.94, 2.522, 23.395], [7.191, 10.36, 22.296], [3.689, 3.668, 23.823], [8.868, 10.388, 18.329], [6.839, 8.006, 15.158], [2.976, 9.82, 15.004], [1.083, 10.097, 14.7], [1.898, 0.074, 18.162], [9.81, 4.884, 14.078], [9.688, 0.909, 15.75], [1.321, 2.032, 14.576], [1.392, 6.391, 11.733], [8.544, 7.747, 18.059], [5.548, 1.491, 15.91], [0.73, 5.462, 13.131], [3.788, 8.729, 11.055], [4.266, 4.214, 13.787], [9.125, 6.875, 16.404], [4.894, 5.851, 14.992], [3.742, 7.882, 19.843], [0.245, 5.399, 20.147], [7.569, 2.701, 16.468], [2.06, 5.348, 18.286], [5.607, 7.934, 17.927], [5.877, 6.744, 16.124], [7.399, 5.745, 16.613]]}, "structure_after_r2SCAN": {"cell_angstrom": [10.5, 10.5, 29.0], "elements": "Si O O O O Si Si O O O Si O Si O O Si Si O Si Si O O O O O O O Si O O Si O O O O O O O Si O Si Si O O Si O Si O O O O Si O O O O Si O O O Si O O Si O O Si O O Si Si Si O O O O Hf O O Hf Hf O O O O O Hf O O O O O Hf O O O Hf O O O O O O Hf O O Hf Hf Hf O O O O O Hf O O Hf Hf Hf O O Hf O O Hf O O O O Hf Hf O O Hf O Hf O Hf Hf O Hf Hf O O O Ti O O Ti O Ho Ti O Ho O O Ti Ti O O O O O O Ti O", "tags": "11111010010010001101010101001101001111001001101010010010000111100101101111211121121112111212112221221111212212122111111222222121212211222212222211111111111111111111111", "positions_angstrom": [[9.855, 1.882, 11.799], [6.729, 8.874, 12.464], [9.125, 5.94, 14.532], [0.892, 8.256, 11.5], [8.376, 4.244, 18.338], [1.683, 9.349, 5.899], [9.16, 6.862, 9.567], [3.358, 4.165, 8.495], [4.925, 0.256, 5.656], [8.251, 7.882, 10.432], [9.61, 0.079, 6.083], [5.833, 0.377, 8.123], [4.664, 2.159, 10.959], [0.012, 7.313, 8.775], [5.95, 8.423, 5.327], [5.747, 9.278, 8.393], [7.608, 2.482, 9.896], [4.314, 3.367, 11.973], [7.364, 8.308, 6.171], [7.161, 9.036, 14.02], [2.105, 6.207, 7.742], [8.652, 4.334, 12.557], [8.967, 1.576, 5.905], [10.377, 0.356, 11.663], [4.511, 8.769, 7.448], [6.007, 9.091, 9.952], [7.072, 8.589, 7.754], [4.584, 9.181, 5.854], [7.939, 4.062, 10.094], [2.326, 10.407, 12.11], [1.116, 0.447, 8.204], [4.792, 0.704, 11.712], [8.209, 4.13, 6.595], [3.106, 8.949, 5.176], [8.789, 9.182, 13.802], [3.154, 6.45, 12.135], [10.324, 3.182, 10.856], [4.152, 9.309, 13.489], [8.014, 2.541, 6.827], [8.266, 6.064, 8.496], [9.812, 9.734, 14.897], [0.682, 6.831, 7.371], [0.907, 7.991, 6.292], [8.325, 1.703, 11.16], [6.769, 8.155, 11.034], [1.533, 2.036, 8.189], [8.787, 2.1, 16.068], [8.243, 2.182, 8.399], [1.624, 5.348, 10.252], [2.145, 10.183, 7.211], [6.48, 2.259, 6.42], [1.068, 9.861, 11.198], [10.131, 0.107, 7.641], [10.202, 5.732, 6.715], [10.291, 2.431, 13.285], [7.892, 6.78, 6.002], [8.597, 5.654, 6.946], [3.987, 2.076, 7.229], [8.492, 9.428, 5.764], [9.733, 5.863, 10.737], [4.195, 7.078, 11.038], [3.875, 6.452, 9.595], [6.023, 2.351, 10.083], [5.31, 1.259, 6.86], [0.48, 10.253, 5.205], [3.486, 1.952, 9.858], [3.064, 2.584, 8.427], [1.299, 10.212, 9.636], [5.796, 6.857, 11.258], [2.675, 5.5, 9.062], [3.888, 9.915, 12.014], [9.198, 4.359, 11.028], [3.129, 0.766, 15.238], [9.737, 5.867, 17.215], [1.419, 8.9, 21.588], [3.098, 8.588, 15.95], [6.634, 8.979, 18.262], [3.187, -0.211, 19.638], [8.418, 8.9, 21.587], [3.016, 8.989, 17.949], [1.397, 6.422, 19.276], [3.17, 8.574, 23.401], [9.333, 1.95, 17.571], [1.337, 7.82, 17.844], [3.164, 2.32, 19.521], [1.415, 0.927, 21.387], [-0.164, 3.824, 18.021], [-0.46, 7.526, 19.555], [3.239, 5.015, 19.743], [4.918, 3.648, 21.587], [6.751, 2.221, 19.106], [8.419, 3.652, 21.59], [4.929, 6.382, 19.269], [4.985, -0.215, 17.678], [3.168, 0.881, 23.341], [-0.333, 6.133, 23.351], [3.17, 10.013, 21.87], [-0.174, 2.412, 19.628], [6.669, 6.132, 23.346], [1.42, 3.652, 21.585], [9.821, 3.365, 15.64], [6.55, -0.201, 19.797], [4.762, 5.059, 17.599], [4.92, 1.145, 19.244], [-0.329, 3.322, 23.4], [6.608, 7.544, 19.658], [4.918, 7.427, 22.977], [-0.332, 10.015, 21.871], [6.51, 3.83, 17.759], [6.667, 3.322, 23.402], [-0.302, -0.187, 19.726], [-0.332, 8.575, 23.4], [8.416, 0.928, 21.39], [4.79, 2.489, 17.553], [3.157, 3.748, 18.107], [5.112, 2.972, 14.562], [9.782, 8.595, 16.054], [8.53, 1.196, 19.302], [8.442, 6.178, 19.247], [8.418, 7.428, 22.977], [8.42, 6.179, 21.393], [3.17, 6.132, 23.349], [4.918, 2.176, 22.976], [4.916, 0.927, 21.39], [-0.332, 0.882, 23.343], [1.415, 1.179, 19.237], [6.667, 8.573, 23.401], [2.465, 3.518, 14.435], [4.916, 6.175, 21.393], [6.568, -0.202, 14.781], [8.418, 2.176, 22.976], [1.418, 7.429, 22.98], [1.541, 2.505, 17.457], [6.496, 4.998, 19.621], [-0.331, 4.767, 21.878], [4.919, 8.898, 21.584], [3.169, 4.765, 21.875], [6.669, 0.88, 23.347], [-0.378, 8.944, 18.138], [6.669, 4.764, 21.875], [1.417, 6.179, 21.396], [1.419, 2.176, 22.972], [6.67, 10.014, 21.873], [3.168, 3.322, 23.4], [8.316, 10.154, 17.966], [6.868, 7.72, 15.02], [2.722, 9.623, 14.607], [0.839, 10.062, 14.457], [1.33, -0.228, 17.747], [9.889, 4.45, 13.875], [9.333, 0.748, 15.35], [1.226, 1.925, 15.059], [1.341, 6.415, 11.704], [8.176, 7.677, 17.771], [5.288, 1.202, 15.695], [0.744, 5.362, 13.028], [3.835, 8.67, 10.988], [4.041, 4.026, 13.754], [8.683, 6.739, 16.107], [4.629, 5.693, 14.707], [3.249, 7.553, 19.376], [-0.231, 5.059, 19.747], [7.232, 2.468, 16.178], [1.571, 5.0, 17.835], [5.164, 7.632, 17.472], [5.6, 6.528, 15.885], [7.056, 5.54, 16.449]]}, "notes_on_the_results": {"known_limit": "Where our DFT code holds a lanthanide's 4f shell in the core, it uses pslibrary's PAW files with an added f projector. That projector was set by agreement with VASP, so a repeat in VASP isn't wholly independent. "}, "run_times": ["melt and quench of 2 cells with the learned potential PET-MAD, 64 runs (167 atoms): 1,998 to 6,622 s each on 4 vCPUs (AMD EPYC, Intel Xeon).", "r²SCAN relaxation in our DFT code, 128 runs (167 atoms): 124 to 1,223 s each on 16 vCPUs (AMD EPYC, Intel Xeon).", "HSE06 single point in our DFT code, 4 runs (167 atoms): 518 to 1,206 s each on 16 vCPUs (AMD EPYC, Intel Xeon)."]}